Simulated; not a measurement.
{"formula": "CdS", "space_group": "P6_3mc", "property": "the optical frequencies, with the atoms that move in each", "method": {"name": "lattice dynamics at Γ, starting from the crystal as relaxed in AM05", "program": "VASP 6.6.1", "run_in": "AM05", "as_run": ["VASP calculated the vibrations at Γ from displacements in AM05, for the relaxed crystal."], "in_general": "The harmonic frequencies at the zone centre of the primitive cell are calculated in the ground state's own method and magnetic order, for a metal or an insulator. They leave out the longitudinal shift, anharmonicity and the rest of the zone, so they can't show that a crystal is stable. Against 15 or more crystals' measurements, r²SCAN's and HSE06's highest frequency was typically 2 or 3% off, more if soft. Our DFT code gives the force constants, or VASP the forces on displaced atoms, from which our own scripts take them. The scripts impose the crystal's symmetry and the acoustic sum rule, and find the modes."}, "notes": ["VASP calculated the vibrations at Γ from displacements in AM05, for the relaxed crystal."], "structure": {"cell": {"a": 4.137, "c": 6.73}, "sites": [["Cd", "2b", "1/3", "2/3", 0], ["S", "2b", "1/3", "2/3", 0.3765]], "relaxed_in": "AM05", "starting_structure": "a measured one from the Crystallography Open Database"}, "values": {"lowest_optical_vibration_at_Γ_in_cm⁻¹": 44, "highest_vibration_at_Γ_without_the_longitudinal_shift_in_cm⁻¹": 291}, "notes_on_the_results": {"notes": ["Optical vibrations at Γ in cm⁻¹, each with the element that has the largest share of its kinetic energy: 44 (×2, 84% Cd), 132 (98% Cd), 222 (78% S), 230 (×2, 78% S), 243 (×2, 84% S), 291 (98% S). In a polar crystal these are the transverse frequencies.", "Each element's frequency in cm⁻¹, if one of its atoms moved in every primitive cell, all in step, with the other atoms held, as a root mean square over sites and directions: Cd 112 and S 225. The root mean square of all the frequencies at Γ, with the three acoustic ones as zero, is 178 cm⁻¹."]}, "run_times": {"this_calculation": ["VASP, AM05 forces in one displaced cell for Γ phonons, 8 runs (4 atoms): from 44 s (320 k-points) to 1.7 min (1,152 k-points) on 16 vCPUs (AMD EPYC), summing to 9.7 min."]}}